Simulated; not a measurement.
{"film": "amorphous La₂Si₂O₇", "guest": "Be", "method": "Plane-wave PAW DFT in our DFT code, at Γ, in fixed periodic cells with one added atom of the guest. Many starts were proposed by a learned potential, and r²SCAN found every structure here, with a cutoff of 330 eV, coarse grids and a held total spin. Energies are single points at those structures, with a free spin and the program's search for lower electronic states, in r²SCAN, r²SCAN+rVV10 and PBEsol at 570 eV, and in HSE06 and DD-PBE0 at 510 eV. (The cutoffs are smooth, and the program's warnings quote their upper ends, 10% higher.) Another method may prefer another site, spin or path than r²SCAN's. DD-PBE0 is PBE0 with 1/ε∞ of exact exchange, here 0.31. A full shell with a wide gap was tested for a magnetic state only in r²SCAN. There is no spin–orbit coupling, and no thermal or zero-point term. A cell's highest filled and lowest empty Kohn–Sham levels are given where they lie at the guest, shifted for its images, which can put them outside the gap.", "cells": "The film is modelled by 6 periodic cells, with no surface, which were chosen from 8 for a low energy, a wide gap and few dangling bonds. First the learned potential PET-MAD-S 1.6 quenched them from the melt at a median rate of about 70 K/ps, with springs to keep hot anions from pairing. r²SCAN, in an earlier build of our DFT code, then aged each by keeping whichever of over 100 local disturbances lowered it, and r²SCAN+rVV10 relaxed it to zero stress. This record uses 2 of them.", "check_against_measurements": "We found no measured energy of solution or charge level to check these against. Ten ions' bonds in silica, two silicate glasses and As₂Se₃ were a mean of 3.7% from those in X-ray absorption, and mostly too long, which missed our mark of 3%. The measured ions have compensating charges nearby, which these lack, and six are in a glass of another composition.", "known_errors": "Cells scatter by a median 0.14 eV, and in 10 trials another seed's first search moved the stablest energy by a mean of 0.15 eV (each about 6% of a typical one), and at worst by 0.65 eV. In cells four times as large, 9 energies at charge +1 moved by a mean of 0.02 eV (about 1%), 16 at +2 by 0.10 eV (2%), and 10 at higher charges by 0.25 eV (5%), and at worst by 0.53 eV. About a tenth of charged sites have a potential that is centred away from the guest, and can be further off. VASP's r²SCAN, at the same structures, differed from 21 energies of solution by a mean of 0.04 eV (1.5%). A search twice as hard found a site over 0.1 eV lower for 16 of 81 charges, and ended that much higher for 3. Real films have rarer and deeper sites, and other defects, than a few small cells do, and their density may differ.", "film_alone": {"atoms_in_a_cell": {"La": 20, "O": 70, "Si": 20}, "density_g_per_cm3": 4.71, "r²SCAN_permittivity_at_Γ_as_a_median_of_three_cells": {"static": 13.55, "optical": 3.24}, "gap_at_Γ_eV": {"r²SCAN": 4.78, "r²SCAN+rVV10": 4.72, "PBEsol": 4.19, "HSE06": 6.01, "DD-PBE0": 7.32}}, "definitions": "An energy of solution is that of moving one atom from its own crystal (hcp Be, relaxed in each semilocal method on a dense mesh), or from the vacuum, to the lowest site found in a cell. Any electrons go to or from the middle of that method's gap. A real contact sets another Fermi level, and each eV higher adds the charge × 1 eV, so a negative energy needn't mean that the metal dissolves. A charge is the whole cell's, and needn't be the guest's oxidation state. Its images are corrected by Kumagai and Oba's scheme. Charges from 0 to +2 were tried. A learned potential relaxed over 100 starts in a cell, in its voids and its bonds, and at each charge r²SCAN relaxed the lowest few and some others. In cell 1 r²SCAN also started from low sites found there for Cu, Ge and Zn. In cell 2 r²SCAN also started from low sites found there for Ge and Zn. The guest replaces no atom, so a slow reaction with the film could end lower. A charge has values only if r²SCAN leaves no loose electron, hole or spin in the film in at least half of the cells, though the film's own bonds may take up or give a pair of electrons. A level under 0 or over the gap lies in a band. Two of the film's atoms count as bonded up to 0.33 Å over their covalent radii's sum, unless both are Si, Ge, B or P and they share two or more N, O or C neighbours. A bond is listed as broken or made only if their distance also changes by over 0.5 Å, and a metal's contacts with metals, Si or Ge aren't listed.", "stablest_charge_at_mid-gap": {"r²SCAN": "+2", "r²SCAN+rVV10": "+2", "PBEsol": "+2", "HSE06": "+2", "DD-PBE0": "+2"}, "its_mean_energy_of_solution_eV": {"from_its_crystal": {"r²SCAN": -3.38, "r²SCAN+rVV10": -3.5, "PBEsol": -3.15}, "from_the_free_atom": {"r²SCAN": -7.17, "r²SCAN+rVV10": -7.39, "PBEsol": -7.13, "HSE06": -7.22, "DD-PBE0": -7.46}}, "mean_charge_levels_over_the_valence_edge_eV": {"r²SCAN": {"+2/0": 3.76}, "r²SCAN+rVV10": {"+2/0": 3.73}, "PBEsol": {"+2/0": 3.3}, "HSE06": {"+2/0": 4.52}, "DD-PBE0": {"+2/0": 5.31}}, "methods_agree_on": {"the_stablest_charge": true, "the_sign_from_its_crystal": true, "the_sign_from_the_free_atom": true}, "by_charge": {"0": {"mean_from_its_crystal_eV": {"r²SCAN": -0.64, "r²SCAN+rVV10": -0.76, "PBEsol": -0.74}, "mean_from_the_free_atom_eV": {"r²SCAN": -4.44, "r²SCAN+rVV10": -4.64, "PBEsol": -4.72, "HSE06": -4.18, "DD-PBE0": -4.16}, "r²SCAN_lowest_sites": {"cell 1": {"from_its_crystal_eV": -0.62, "film's_bonds_changed": {"broken": {"La–O": 28, "Si–O": 1}, "made": {"La–O": 25}}, "neighbours_Å": "O 1.57, O 1.61, O 1.70, O 1.74", "guest's_Bader_charge_e": 1.76, "cell's_moment_μB": 0, "atoms_within_3.6_Å_of_the_guest_xyz": "O -1.07 0.98 0.60; O 0.91 -0.91 0.98; O -0.88 -1.11 -0.95; O 1.12 0.89 -1.00; Si -0.83 -0.75 -2.54; La -0.71 2.67 -1.22; Si 1.58 0.56 -2.51; Si 1.85 -0.76 2.28; O 0.82 -0.88 -2.88; La 0.12 -3.17 -0.09; O -1.23 0.74 -2.85; La -2.73 -1.04 1.37; O 0.94 3.16 0.88; La -0.54 2.31 2.55"}, "cell 2": {"from_its_crystal_eV": -0.67, "film's_bonds_changed": {"broken": {"La–O": 6, "Si–O": 2}, "made": {"La–O": 6, "Si–O": 1}}, "neighbours_Å": "O 1.56, O 1.62, O 1.68, O 1.68", "guest's_Bader_charge_e": 1.76, "cell's_moment_μB": 0, "atoms_within_3.6_Å_of_the_guest_xyz": "O -0.05 -0.89 -1.28; O -1.27 -0.14 1.00; O 0.05 1.64 -0.34; O 1.19 -0.73 0.94; Si -0.17 1.90 -2.00; Si 0.70 -0.38 -2.65; Si -2.09 -1.54 1.21; Si 2.74 -0.21 0.97; O -1.25 -2.79 0.60; La 0.14 -0.23 3.11; O 2.55 1.38 1.33; O -2.91 1.12 -0.70; La -1.91 2.26 1.21; La 0.88 -3.14 -0.60"}}}, "+2": {"mean_from_its_crystal_eV": {"r²SCAN": -3.38, "r²SCAN+rVV10": -3.5, "PBEsol": -3.15}, "mean_from_the_free_atom_eV": {"r²SCAN": -7.17, "r²SCAN+rVV10": -7.39, "PBEsol": -7.13, "HSE06": -7.22, "DD-PBE0": -7.46}, "r²SCAN_lowest_sites": {"cell 1": {"from_its_crystal_eV": -3.31, "charge_correction_in_that_eV": 0.21, "film's_bonds_changed": {"broken": {"La–O": 25}, "made": {"La–O": 25}}, "neighbours_Å": "O 1.58, O 1.60, O 1.67, O 1.78", "guest's_Bader_charge_e": 1.76, "cell's_moment_μB": 0, "atoms_within_3.6_Å_of_the_guest_xyz": "O -1.04 1.03 0.58; O 0.87 -0.88 1.01; O -0.84 -1.06 -0.98; O 1.17 0.88 -1.02; Si -0.80 -0.71 -2.57; La -0.50 2.66 -1.16; Si 1.87 -0.75 2.27; Si 1.63 0.58 -2.55; La 0.18 -3.14 -0.17; O 0.86 -0.84 -2.93; O -1.20 0.80 -2.87; La -2.66 -1.03 1.48; O 0.99 3.14 0.78; La -0.41 2.29 2.58; O -1.57 -2.93 1.28"}, "cell 2": {"from_its_crystal_eV": -3.44, "charge_correction_in_that_eV": 0.49, "film's_bonds_changed": {"broken": {"La–O": 14, "Si–O": 1}, "made": {"La–O": 12, "Si–O": 1}}, "neighbours_Å": "O 1.59, O 1.60, O 1.64, O 1.70", "guest's_Bader_charge_e": 1.76, "cell's_moment_μB": 0, "atoms_within_3.6_Å_of_the_guest_xyz": "O -0.36 -0.79 -1.33; O -1.23 -0.11 1.01; O 1.25 -0.69 0.82; O 0.12 1.67 -0.26; Si 0.51 -0.55 -2.64; Si -1.96 -1.57 1.26; Si 0.12 2.23 -1.78; Si 2.83 -0.19 0.89; O 0.82 1.08 -2.72; O -1.07 -2.79 0.67; La 0.29 -0.23 3.11; La -1.86 2.26 1.23; O 2.70 1.44 1.11; La 1.04 -3.16 -0.52; O -2.97 1.41 -0.90; O 1.72 -1.62 -2.67"}}}}, "charges_with_no_value": {"+1": "In r²SCAN an electron lies in the film, away from the guest, in most or all of the cells."}, "doubts": ["Some of these results are doubtful; see the notes after them."], "notes_on_the_results": {"doubts": ["At charge 0 in cell 1, the film ends 0.11 eV lower in r²SCAN once the guest is taken out again, and that gain isn't counted.", "At charge +2 in cell 1, the film ends 0.11 eV lower in r²SCAN once the guest is taken out again, and that gain isn't counted."]}, "run_times": ["the guest's starting places, by geometry alone, 2 runs: 11 to 15 s each on 4 vCPUs (AMD EPYC 9755).", "relaxations with a learned potential, and not DFT, 12 runs (111 atoms): 7 to 35 s each on one shared H100.", "relaxations at each charge, in r²SCAN at the searches' cutoff, in our DFT code, 2 runs (111 atoms): 70 to 85 s each on one H100.", "relaxations at each charge, in r²SCAN at the searches' cutoff, in our DFT code, 6 runs (111 atoms): 129 to 576 s each on 4 vCPUs (AMD EPYC 9755).", "relaxations of the film with the guest taken out, in r²SCAN at the searches' cutoff, in our DFT code, 4 runs (110 atoms): 255 to 545 s each on 4 vCPUs (AMD EPYC 9755).", "single points in r²SCAN, with the search for lower states, in our DFT code, 4 runs (110 atoms): 97 to 168 s each on 8 vCPUs (AMD EPYC 9755).", "single points in r²SCAN, then r²SCAN+rVV10, then PBEsol, with the search for lower states, in our DFT code, 6 runs (110 to 111 atoms): 94 to 166 s each on 8 vCPUs (AMD EPYC, AMD EPYC 9755, Intel Xeon).", "single points in HSE06, then DD-PBE0, with the search for lower states, in our DFT code, 2 runs (110 atoms): 14 to 22 s each on one H200.", "single points in HSE06, then DD-PBE0, with the search for lower states, in our DFT code, 4 runs (111 atoms): 15 to 19 s each on one H100.", "the free atom in r²SCAN, in our DFT code (1 atoms): 161 s on 8 vCPUs (AMD EPYC).", "the free atom in r²SCAN+rVV10, in our DFT code (1 atoms): 165 s on 8 vCPUs (AMD EPYC).", "the free atom in PBEsol, in our DFT code (1 atoms): 28 s on 8 vCPUs (AMD EPYC).", "the free atom in HSE06, in our DFT code (1 atoms): 61 s on 8 vCPUs (AMD EPYC).", "the free atom in DD-PBE0, in our DFT code (1 atoms): 39 s on 8 vCPUs (AMD EPYC 9755).", "the guest's own crystal, relaxed in r²SCAN, in our DFT code (2 atoms): 19 s on 8 vCPUs (AMD EPYC).", "the guest's own crystal, relaxed in r²SCAN+rVV10, in our DFT code (2 atoms): 23 s on 8 vCPUs (AMD EPYC).", "the guest's own crystal, relaxed in PBEsol, in our DFT code (2 atoms): 16 s on 8 vCPUs (AMD EPYC)."]}